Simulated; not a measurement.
{"formula": "Mg4In3Bi2", "space_group": "P-1", "property": "Bader charges", "method": {"name": "r²SCAN+rVV10, with Bader's analysis of the density", "program": "our DFT code", "known_error": "In our tests on over 100 crystals, our DFT code's and VASP's mean charges of an element differed by 0.01 e in the median, and by about 0.3 e at most, in perchlorates, where our DFT code's match a calculation with all the electrons."}, "notes": ["Sites are numbered by element in the order of the structure's list, and are given only where an element's atoms differ by 0.05 e or more.", "A Bader charge is not an oxidation state: in a salt it's usually smaller, and in an alloy it also counts how the atoms share the space.", "Our own script averages the atoms' charges, and gives any maximum of the density on a bond between two like atoms of a non-metal or metalloid to those atoms.", "Electrons between the atoms, as in an electride, count as an atom's unless the density has a maximum there.", "The values leave out spin–orbit coupling.", "The remaining notes are on the crystal's structure and ground state.", "The crystal's structure is within 0.1 Å of space group C2/m."], "structure": {"cell": {"a": 4.566, "b": 5.448, "c": 10.06, "alpha": 80.71, "beta": 89.79, "gamma": 65.2}, "sites": [["Mg", "2i", 0.0079, 0.9844, 0.3366], ["Mg", "2i", 0.3441, 0.3118, 0.1154], ["In", "1a", 0, 0, 0], ["In", "2i", 0.3365, 0.3257, 0.4475], ["Bi", "2i", 0.326, 0.3498, 0.7956]], "relaxed_in": "r²SCAN+rVV10", "starting_structure": "a calculated one from the Alexandria database"}, "values": {"mean_charges_e": {"Mg": 1.39, "In": -0.81, "Bi": -1.57}, "charges_of_unlike_sites_e": {"Mg1": 1.34, "Mg2": 1.44, "In1": -0.96, "In2": -0.73}, "mean_basin_volumes_Å3": {"Mg": 9.0, "In": 33.7, "Bi": 43.3}}, "ground_state": {"method": "r²SCAN+rVV10", "program": "our DFT code", "energy_above_hull_meV_per_atom": 127, "magnetic_order": "none"}, "run_times": {"this_property": ["Our DFT code, r²SCAN+rVV10 single point with Bader charges (9 atoms, 432 k-points): 21 s on 16 vCPUs (AMD EPYC)."]}}